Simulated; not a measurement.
{"material": "amorphous SiO₂/largely crystalline HfO₂ with an oxide layer of 50% Ba and 50% In, at 3.6×10¹⁴ cations/cm²", "family": "thinner and thicker dipole layers between amorphous silica and largely crystalline hafnia", "design": {"dopant": "Ba", "codopant": "In", "share": 50, "cations": 4}, "added_cations_1e14_per_cm2": {"Ba": 1.81, "In": 1.81}, "method": "Learned potentials made this structure. NEP89 quenched the two films, and PET-MAD relaxed them, and then, with every mass set to 25 u, melted the middle of the stack at 5000 K, held it at 3200 K for 4.5 ps, cooled it to 1400 K in 9 ps and then to 100 K, and relaxed it. r²SCAN at 500 eV (PAW, Γ point, dipole correction) then relaxed it for up to 12 steps, towards 0.12 eV/Å. Atoms tagged 0 stayed where the potentials put them, and those tagged 2 moved as one body. The undoped stacks' and crystalline oxides' values were calculated beforehand in the DFT code, with the same PAW files. A threshold shift is the vacuum step of a blank, which is the same stack with a layer of HfO₂, less this stack's. The blank's layer has as many cations as this one. What HSE06 adds to the blank is taken from a blank with eight. No cell was tested for whether bonds still join the silica to the hafnia.", "check_against_measurements": "At this dose the method failed its check. With La, Al and Y, mean shifts from the blank were 0.165 V off, where predicting no shift gives 0.166, though the three came out in the measured order. From the stack with no layer, which wasn't the check's zero, they were 0.05 V off. The measured values were interpolated or scaled from other doses, and the other elements and quantities are unchecked at this one. No measured shift was compared for Ba. No measured shift was compared for In.", "limits": "There is no silicon channel, gate metal or fixed charge, and the layer was put at the interface by hand. The potentials have no explicit long-range electrostatics. PET-MAD's energies favour large dipoles more than r²SCAN's do, so it probably exaggerates differences between layers. The slab's free faces can set its gap. The melt's height is fixed by an assumed volume for each oxide, which the added thickness mostly repeats.", "note": "This is one small glass. Its step scatters from glass to glass by 0.6 to 1.2 V, depending on the layer, so only the mean of many is a prediction. A state's shares are as the DFT code divides it among the atoms, and another division would give other shares.", "zero_of_the_shifts": "The blank only adds HfO₂ to HfO₂, which should shift nothing, yet its vacuum step lies 0.21 ± 0.05 V from that of the stack with no layer, for an unknown cause. So the zero of these shifts is unsure by about that much, and those from the blank were mostly more negative than the measured ones.", "threshold_shift_of_all_cells_V": {"mean": -0.468, "standard_error": 0.082, "cells": 128, "mean_from_the_stack_with_no_layer": -0.255}, "r2SCAN": {"vacuum_step_hafnia_less_silica_eV": -1.685, "slab_gap_eV": 3.585, "highest_filled_state_shares": {"O": 0.94, "Si": 0.04, "Hf": 0.0, "Ba": 0.01, "In": 0.0}, "lowest_empty_state_shares": {"O": 0.55, "Si": 0.02, "Hf": 0.22, "Ba": 0.01, "In": 0.2}, "threshold_shift_V": 0.765, "largest_force_left_eV_per_angstrom": 1.058, "dopants": {"Ba": {"effective_coordination_number": 5.27, "oxygen_bond_angstrom": 2.689, "share_of_its_oxygens_on_Si": 0.5, "share_of_its_oxygens_on_Hf": 0.8}, "In": {"effective_coordination_number": 5.31, "oxygen_bond_angstrom": 2.152, "share_of_its_oxygens_on_Si": 0.42, "share_of_its_oxygens_on_Hf": 0.75}}, "Si_O_Si_bridges": 43, "oxygens_on_one_Si": 10, "O_O_bonds": 0}, "structure_from_the_learned_potentials": {"cell_angstrom": [10.5, 10.5, 28.0], "elements": "O Si O Si O O O O O O Si O Si O O O O Si O Si O O O Si O O Si O O O O Si Si Si O O Si O Si O O O O O O O Si Si Si O Si O Si Si O Si O O O O Si O Si Si O O O O O O Si O O Hf O O Hf Hf Hf Hf O Hf O O Hf O Hf Hf Hf Hf O Hf O O O Hf O O Hf Hf O O O O O O O O O O O Hf Hf O O O O O Hf O Hf Hf O Hf Hf O O O Hf O O O O O O O Hf O O O O O O O O Ba In O O O Ba In O", "tags": "011100111010010010100100011001100000111000110001110100000111101111111011211212222112122221111221122112222122121211212221211211122221121111121211111111111", "positions_angstrom": [[3.092, 1.121, 7.67], [0.932, 9.372, 10.611], [6.966, 8.979, 9.65], [8.258, 3.251, 12.142], [2.183, 6.984, 5.878], [3.866, 6.94, 7.919], [1.079, 3.677, 11.544], [10.352, 8.347, 9.939], [8.781, 1.653, 12.479], [9.058, 6.115, 8.588], [3.315, 9.068, 12.19], [5.565, 9.463, 7.511], [1.804, 0.98, 8.635], [1.982, 2.302, 9.604], [3.583, 2.873, 5.856], [0.832, 9.074, 6.517], [7.815, 3.418, 10.649], [8.568, 6.41, 7.077], [1.835, 10.088, 9.478], [7.041, 9.083, 8.073], [3.903, 4.361, 8.153], [0.102, 5.954, 10.777], [1.005, 6.893, 8.19], [4.42, 4.039, 6.638], [9.868, 6.897, 6.188], [3.385, 0.156, 11.811], [0.282, 4.97, 12.057], [9.535, 0.22, 5.509], [8.294, 2.97, 8.138], [2.507, 1.508, 19.076], [7.187, 1.961, 15.37], [8.001, 0.454, 6.042], [0.483, 0.132, 6.244], [3.167, 1.306, 6.064], [6.786, 10.088, 5.304], [8.024, 4.979, 6.455], [7.236, 3.538, 14.847], [6.766, 7.479, 11.707], [5.282, 6.789, 11.505], [7.524, 7.674, 7.319], [7.779, 2.079, 5.863], [0.487, 0.898, 7.69], [6.059, 10.05, 12.068], [0.734, 3.856, 16.215], [7.997, 10.326, 7.571], [5.934, 3.531, 6.845], [3.774, 6.914, 6.275], [7.65, 2.244, 9.452], [3.481, 1.457, 12.755], [1.82, 8.601, 11.729], [7.532, 3.424, 6.787], [5.177, 6.133, 9.997], [3.947, 5.738, 9.026], [5.308, 9.598, 5.914], [4.627, 8.132, 5.563], [0.841, 7.464, 6.666], [4.285, 0.281, 5.497], [8.854, 1.183, 9.914], [8.49, 9.597, 11.636], [7.844, 7.208, 16.759], [9.195, 0.495, 11.294], [4.343, 5.45, 5.81], [10.355, 6.788, 9.386], [7.007, 9.025, 11.258], [6.216, 1.65, 9.413], [6.147, 4.551, 15.434], [4.786, 1.301, 13.807], [2.876, 4.97, 10.174], [9.353, 4.346, 12.591], [1.712, 0.873, 5.432], [2.424, 3.459, 10.656], [4.865, 5.846, 12.693], [3.683, 3.165, 20.69], [6.452, 5.196, 17.362], [7.891, 5.276, 18.758], [8.884, 8.412, 22.644], [3.69, 10.453, 15.109], [10.18, 3.16, 22.272], [2.269, 8.413, 21.171], [4.932, 3.161, 22.274], [6.404, 10.161, 20.882], [9.316, 0.02, 18.622], [3.187, 2.899, 17.033], [8.933, 6.66, 20.686], [6.651, 1.245, 17.289], [8.883, 1.414, 22.644], [10.18, 6.66, 22.272], [10.182, 10.16, 22.273], [7.518, 1.411, 21.169], [8.96, 8.424, 15.386], [4.809, 8.626, 18.656], [1.396, 3.069, 17.894], [0.931, 5.419, 13.508], [8.932, 10.16, 20.687], [3.635, 8.414, 22.648], [4.282, 3.074, 18.665], [5.267, 6.781, 16.969], [3.634, 4.918, 22.648], [2.268, 4.914, 21.173], [3.822, 6.782, 18.463], [7.737, 1.255, 18.988], [0.825, 4.911, 22.694], [3.634, 1.414, 22.647], [8.884, 4.912, 22.645], [1.155, 6.663, 20.883], [4.29, 8.101, 11.394], [8.934, 3.161, 20.686], [6.077, 8.41, 22.692], [5.024, 1.08, 18.5], [6.406, 3.16, 20.883], [3.52, 8.991, 13.844], [4.932, 10.16, 22.273], [1.267, 8.244, 17.166], [9.249, 6.871, 14.319], [6.076, 1.411, 22.695], [8.077, 10.116, 17.044], [1.155, 3.161, 20.885], [1.155, 10.163, 20.884], [7.519, 4.911, 21.169], [8.695, 4.056, 15.314], [2.267, 1.412, 21.173], [8.995, 6.963, 18.533], [10.364, 6.625, 16.876], [7.518, 8.412, 21.169], [3.545, 10.217, 18.628], [0.02, 1.404, 17.851], [4.925, 5.04, 18.723], [3.683, 10.162, 20.689], [4.931, 6.66, 22.272], [6.404, 6.66, 20.882], [3.684, 6.664, 20.688], [2.3, 4.566, 18.978], [8.263, 9.904, 14.377], [0.826, 8.411, 22.696], [6.129, 3.164, 17.636], [10.263, 8.672, 18.499], [10.204, 5.351, 15.175], [2.413, 1.234, 14.035], [7.696, 8.385, 19.083], [0.826, 1.41, 22.696], [0.254, 9.197, 15.704], [6.076, 4.91, 22.694], [2.647, 9.936, 16.777], [0.254, 0.134, 11.431], [2.609, 6.815, 16.884], [3.626, 5.2, 14.551], [6.801, 0.604, 13.615], [3.412, 2.8, 11.859], [5.462, 10.274, 16.171], [2.363, 8.419, 19.002], [10.356, 1.286, 14.983], [6.381, 8.608, 17.351], [7.059, 3.338, 13.239]]}, "structure_after_r2SCAN": {"cell_angstrom": [10.5, 10.5, 28.0], "elements": "O Si O Si O O O O O O Si O Si O O O O Si O Si O O O Si O O Si O O O O Si Si Si O O Si O Si O O O O O O O Si Si Si O Si O Si Si O Si O O O O Si O Si Si O O O O O O Si O O Hf O O Hf Hf Hf Hf O Hf O O Hf O Hf Hf Hf Hf O Hf O O O Hf O O Hf Hf O O O O O O O O O O O Hf Hf O O O O O Hf O Hf Hf O Hf Hf O O O Hf O O O O O O O Hf O O O O O O O O Ba In O O O Ba In O", "tags": "011100111010010010100100011001100000111000110001110100000111101111111011211212222112122221111221122112222122121211212221211211122221121111121211111111111", "positions_angstrom": [[3.092, 1.121, 7.67], [0.975, 9.338, 10.619], [6.912, 8.989, 9.618], [8.522, 3.486, 12.062], [2.183, 6.984, 5.878], [3.866, 6.94, 7.919], [1.208, 3.806, 11.617], [10.346, 8.367, 9.935], [9.019, 1.886, 12.368], [9.058, 6.115, 8.588], [3.497, 9.089, 11.952], [5.565, 9.463, 7.511], [1.804, 0.98, 8.635], [1.862, 2.384, 9.52], [3.583, 2.873, 5.856], [0.832, 9.074, 6.517], [8.59, 3.809, 10.532], [8.568, 6.41, 7.077], [1.816, 10.109, 9.473], [7.041, 9.083, 8.073], [3.903, 4.361, 8.153], [0.118, 5.985, 10.739], [1.005, 6.893, 8.19], [4.42, 4.039, 6.638], [9.868, 6.897, 6.188], [3.499, 0.178, 11.529], [0.427, 5.14, 12.063], [9.535, 0.22, 5.509], [8.294, 2.97, 8.138], [2.438, 1.917, 18.64], [7.19, 2.343, 15.006], [8.001, 0.454, 6.042], [0.483, 0.132, 6.244], [3.167, 1.306, 6.064], [6.786, 10.088, 5.304], [8.024, 4.979, 6.455], [7.034, 3.899, 14.529], [6.915, 7.448, 11.584], [5.416, 6.774, 11.365], [7.524, 7.674, 7.319], [7.779, 2.079, 5.863], [0.487, 0.898, 7.69], [6.001, 9.881, 12.08], [0.45, 4.134, 15.877], [7.997, 10.326, 7.571], [5.934, 3.531, 6.845], [3.774, 6.914, 6.275], [8.166, 2.456, 9.662], [3.557, 1.536, 12.412], [1.991, 8.54, 11.577], [7.532, 3.424, 6.787], [5.268, 6.029, 9.899], [3.947, 5.738, 9.026], [5.308, 9.598, 5.914], [4.627, 8.132, 5.563], [0.841, 7.464, 6.666], [4.285, 0.281, 5.497], [9.438, 1.414, 9.846], [8.441, 9.856, 11.4], [7.806, 7.632, 16.334], [9.384, 0.632, 11.235], [4.343, 5.45, 5.81], [10.349, 6.812, 9.369], [7.034, 9.034, 11.213], [6.983, 1.774, 10.56], [5.729, 4.666, 15.034], [4.858, 1.475, 13.433], [2.794, 5.09, 10.084], [9.578, 4.472, 12.811], [1.712, 0.873, 5.432], [2.401, 3.546, 10.528], [4.955, 5.888, 12.561], [3.58, 3.58, 20.253], [6.42, 5.522, 16.84], [7.76, 5.686, 18.344], [8.78, 8.826, 22.208], [3.761, 10.594, 14.733], [10.077, 3.575, 21.836], [2.166, 8.828, 20.735], [4.829, 3.576, 21.837], [6.301, 10.576, 20.445], [9.244, 0.386, 18.211], [3.052, 3.392, 16.637], [8.83, 7.075, 20.25], [6.614, 1.608, 16.868], [8.78, 1.828, 22.207], [10.077, 7.075, 21.835], [10.078, 10.575, 21.836], [7.414, 1.826, 20.732], [8.852, 8.87, 14.95], [4.727, 8.999, 18.253], [1.283, 3.487, 17.551], [0.985, 5.822, 13.416], [8.829, 10.575, 20.25], [3.531, 8.829, 22.211], [4.225, 3.451, 18.227], [5.232, 7.138, 16.534], [3.531, 5.332, 22.212], [2.165, 5.329, 20.736], [3.773, 7.154, 18.058], [7.675, 1.635, 18.572], [0.721, 5.326, 22.258], [3.531, 1.829, 22.21], [8.781, 5.327, 22.208], [1.052, 7.078, 20.447], [4.42, 8.077, 11.135], [8.831, 3.576, 20.249], [5.974, 8.825, 22.256], [4.945, 1.475, 18.07], [6.302, 3.575, 20.447], [3.632, 9.012, 13.607], [4.828, 10.575, 21.837], [1.17, 8.599, 16.792], [9.208, 7.26, 13.953], [5.973, 1.826, 22.258], [8.059, 10.496, 16.614], [1.052, 3.576, 20.448], [1.052, 10.578, 20.448], [7.415, 5.326, 20.732], [8.183, 4.806, 15.282], [2.164, 1.827, 20.736], [8.905, 7.341, 18.123], [10.31, 6.924, 16.578], [7.414, 8.826, 20.732], [3.475, 10.609, 18.19], [-0.024, 1.756, 17.509], [4.845, 5.408, 18.242], [3.58, 10.577, 20.252], [4.828, 7.075, 21.836], [6.301, 7.075, 20.445], [3.58, 7.079, 20.252], [2.139, 5.043, 18.585], [8.187, 10.35, 13.958], [0.723, 8.826, 22.26], [6.101, 3.521, 17.281], [10.178, 9.034, 18.118], [9.99, 5.709, 14.903], [2.477, 1.328, 13.659], [7.615, 8.798, 18.664], [0.723, 1.825, 22.26], [0.176, 9.535, 15.323], [5.973, 5.325, 22.258], [2.585, 10.279, 16.345], [0.338, 0.025, 11.572], [2.549, 7.217, 16.504], [3.448, 5.742, 14.396], [6.846, 1.05, 12.902], [3.535, 2.848, 11.49], [5.422, 10.588, 15.879], [2.275, 8.835, 18.59], [10.497, 1.579, 14.682], [6.32, 8.963, 16.965], [7.175, 3.687, 12.91]]}, "run_times": ["melt and quench of 2 cells with the learned potential PET-MAD, 64 runs (153 atoms): 2,117 to 4,718 s each on 4 vCPUs (AMD EPYC, Intel Xeon).", "r²SCAN relaxation, 128 runs (153 atoms): 93 to 873 s each on 16 vCPUs (AMD EPYC, Intel Xeon).", "HSE06 single point, 4 runs (153 atoms): 339 to 853 s each on 16 vCPUs (AMD EPYC, Intel Xeon)."]}